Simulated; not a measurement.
{"formula": "LiO3", "space_group": "Imm2", "property": "electronic permittivity and Born charges", "method": {"name": "HSE06 perturbation theory, with the ions held, on the structure from r²SCAN, in its magnetic order and averaged over that order's domains", "program": "dft", "known_error": "In our tests of HSE06 on 15 magnetic insulators, beside four in which it gave no value or didn't finish, the electronic permittivity was typically 6% from the measured one, and no crystal's mean error was much over 10%, except in two compounds of Eu, whose values were 20 and 51% too high."}, "notes": ["The indices and the reflectance, at normal incidence, hold well below the gap and above the vibrations, and the polarisability is by Clausius and Mossotti's relation. A single permittivity is a mean over directions, and the single index and the reflectance follow from the mean electronic permittivity. The principal indices are listed lowest first, and the birefringence is their spread.", "Tensors have x along a and y in the plane of a and b, and a Born tensor is that of the atom at its site's listed position, with a row for each direction of the field. An element's sites are numbered in the structure's order.", "The structure's stability wasn't tested in HSE06.", "The remaining notes are on the crystal's structure and ground state.", "r²SCAN can choose the wrong magnetic order, or give one to a crystal that really has none."], "caution": "Some of these results are doubtful; see the notes after them.", "structure": {"cell": {"a": 2.898, "b": 4.953, "c": 5.413}, "sites": [["Li", "2a", 0, 0, 0], ["O", "2a", 0, 0, 0.5024], ["O", "4d", 0, 0.2231, 0.6422]], "relaxed_in": "r²SCAN", "starting_structure": "a calculated one from the Open Quantum Materials Database"}, "values": {"electronic_permittivity": 2.86, "refractive_index": 1.69, "principal_refractive_indices": [1.493, 1.599, 1.946], "birefringence": 0.454, "reflectance_below_the_gap": 0.066, "electronic_polarisability_Å3_per_formula_unit": 3.55, "electronic_permittivity_tensor": [[2.56, 0, 0], [0, 3.79, 0], [0, 0, 2.23]], "born_charges_e": [{"site": "Li", "mean": 1.21, "tensor": [[1.04, 0, 0], [0, 1.47, 0], [0, 0, 1.1]]}, {"site": "O1", "mean": 0.67, "tensor": [[0.04, 0, 0], [0, 2.04, 0], [0, 0, -0.06]]}, {"site": "O2", "mean": -0.94, "tensor": [[-0.54, 0, 0], [0, -1.76, -0.62], [0, 0.22, -0.52]]}]}, "ground_state": {"method": "r²SCAN", "program": "dft", "energy_above_hull_meV_per_atom": 118, "magnetic_order": "antiferromagnetic"}, "notes_on_the_results": {"notes": ["Where the gap without exact exchange is narrow or closed, as it is here, HSE06's electronic permittivity can be far off.", "The remaining notes are on the crystal's structure and ground state.", "Where a spin is spread over several atoms, as here, the gap in r²SCAN was typically about half of HSE06's in our tests."]}, "run_times": {"this_property": ["HSE06 single point (8 atoms, 63 k-points, spin-polarised): 12 s on 16 vCPUs (AMD EPYC).", "HSE06 DFPT permittivity and Born charges with their ground state (8 atoms, 63 k-points, further k-points of its own for the field's response, spin-polarised): 63 s on 16 vCPUs (AMD EPYC).", "Together these used 20 vCPU-minutes."]}}